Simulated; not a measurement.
{"formula": "Ca8InAl2", "space_group": "Immm", "property": "magnetic ground state among collinear orders", "method": {"name": "r²SCAN", "program": "dft", "known_error": "On metals with no moment on V to Ni or in an f shell in our tests, it told rightly whether a magnet has a net moment or is an antiferromagnet in 4 of 7, gave moments to 7 of 18 that have no magnetic order, and made weak magnets' moments several times too large. Its competing phases and elements may have used any of our builds. Put on one zero, their energies agreed within 0.13 meV per atom in nine of ten, but about one magnetic run in fifty ended in another state."}, "notes": ["The polarisation is averaged over about 0.1 eV."], "caution": "Some of these results are doubtful; see the notes after them.", "structure": {"cell": {"a": 5.387, "b": 8.016, "c": 16.301}, "sites": [["Ca", "4g", 0, 0.2862, 0], ["Ca", "4i", 0, 0, 0.1652], ["Ca", "8l", 0, 0.2255, 0.3462], ["In", "2b", 0, 0.5, 0.5], ["Al", "4j", 0.5, 0, 0.314]], "relaxed_in": "r²SCAN", "starting_structure": "a calculated one from the Alexandria database"}, "values": {"magnetic_order": "ferromagnetic", "kind_of_order_is_decided_in_this_method": false, "net_moment_μB_per_formula_unit": 0.36, "magnetisation_T": 0.012, "spin_polarisation_at_fermi_level_percent": 32, "list_of_orders": [{"order": "parallel spins", "energy_meV_per_magnetic_atom": 0}, {"order": "no moments", "energy_meV_per_magnetic_atom": 4.6}]}, "ground_state": {"method": "r²SCAN", "program": "dft", "energy_above_hull_meV_per_atom": 49}, "notes_on_the_results": {"notes": ["By their coarse meshes of k-points, the list's energies can be several meV off.", "The magnetic order is undecided, since the lowest states are too close to rank with confidence. One of them has no moments, and the values are for another. The moment lies between the atoms. DFT often gives a metal weak moments that the real one lacks, so this one's may not be real.", "No state is clearly lower than this one, of those found from seven collinear starts. The list's distances and energies, per magnetic atom, are from rougher runs with fewer k-points, on the structure relaxed from parallel spins. With the full k-points, and relaxed only where that promised a gain, the best other state lies 2.8 meV per magnetic atom higher. Most of the moment lies outside the spheres of the atoms that count as magnetic, so these energies aren't couplings between those atoms' spins. One rougher run, whose opposed spins are slight within the atomic spheres, ended 1.5 meV per magnetic atom below parallel spins, and isn't counted among the other states. The atoms that count as magnetic here are half of the Ca."]}}